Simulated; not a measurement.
{"formula": "Mg3AgIn", "space_group": "Pm-3m", "property": "Bader charges", "method": {"name": "r²SCAN, with Bader's analysis of the density", "program": "our DFT code", "known_error": "In our tests on over 100 crystals, our DFT code's and VASP's mean charges of an element differed by 0.01 e in the median, and by about 0.3 e at most, in perchlorates, where our DFT code's match a calculation with all the electrons."}, "notes": ["Sites are numbered by element in the order of the structure's list, and are given only where an element's atoms differ by 0.05 e or more.", "A Bader charge is not an oxidation state: in a salt it's usually smaller, and in an alloy it also counts how the atoms share the space.", "Our own script averages the atoms' charges, and gives any maximum of the density on a bond between two like atoms of a non-metal or metalloid to those atoms.", "Electrons between the atoms, as in an electride, count as an atom's unless the density has a maximum there."], "values": {"mean_charges_e": {"Mg": 1.42, "Ag": -2.26, "In": -2.0}, "charges_of_unlike_sites_e": {"Mg1": 1.04, "Mg2": 1.46}, "mean_basin_volumes_Å3": {"Mg": 8.2, "Ag": 39.0, "In": 41.7}}, "structure": {"cell": {"a": 6.812}, "sites": [["Mg", "1a", 0, 0, 0], ["Mg", "8g", 0.2697, 0.2697, 0.2697], ["Ag", "3c", 0, 0.5, 0.5], ["In", "3d", 0.5, 0, 0]], "relaxed_in": "r²SCAN", "starting_structure": "a calculated one from the Alexandria database"}, "ground_state": {"method": "r²SCAN", "program": "our DFT code", "energy_above_hull_meV_per_atom": 44, "magnetic_order": "none"}, "run_times": {"this_property": ["Our DFT code, r²SCAN single point with Bader charges (15 atoms, 250 k-points): 23 s on 4 vCPUs (AMD EPYC)."]}}